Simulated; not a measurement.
{"material": "amorphous Si₄O₅N₂", "defect": "interstitial F", "method": "These results are calculated by density functional theory, in the hybrid HSE06 unless a key names another functional. The film is modelled by 6 periodic cells, with no surface, which were chosen from 32 for a low energy, a wide gap and few dangling bonds. First learned NEP potentials quenched them from the melt at about 4 K/ps and a chosen density, with springs against gas molecules, and the learned PET-MAD-S 1.6 annealed those. r²SCAN then aged each by keeping whichever of over 100 local disturbances lowered it, and r²SCAN+rVV10 relaxed it to zero stress. Plain r²SCAN then relaxed its atoms once more. Each site is a random hollow of a cell. The film only relaxes about the defect, and isn't melted or annealed with it, so an impurity that was there during growth may be bonded otherwise. The search can move the defect by a bond or more, and to another place at each charge. Our plane-wave PAW DFT code relaxed each charge at fixed volume and spin, first in r²SCAN (500 eV) from distorted starts and from the neighbouring charges' structures, and then in HSE06 (450 eV) from the best of those, at the k-point (¼, ¼, ¼), with Γ too for the band edges. Spin–orbit coupling and zero-point motion are left out. Charged cells have Kumagai and Oba's correction, and vertical levels that of Gake et al., both in our own code, with the film's dielectric constants from perturbation theory in r²SCAN, at Γ in one to three of its cells.", "known_error": "In our tests, mostly on vacancies, H and main-group guests in oxides and nitrides, a site's thermodynamic level in HSE06 moved by 0.05 eV in VASP at the same structures (root mean square), by 0.2 in a cell four times as large, and by 0.2 with 60% more starts, which moved a mean of six sites by 0.1. Most hardly moved, and a few by 1 eV or more. Those starts moved HSE06's vertical levels by 0.4 eV, and formation energies in both HSE06 and r²SCAN by 0.2, apart from two sites in Si₃N₄. Where we compared them, HSE06's gaps of such cells lay from about 1.5 eV under measured ones (SiO₂ and AlN) to about 1 over (Nb₂O₅), so whether a level near an edge is in a real film's gap isn't settled.", "check_against_measurements": "We found no measured level of an identified defect in an amorphous nitride. In HSE06, eleven vertical levels in amorphous oxides were 0.9 eV from measured absorption, photoemission and detrapping energies (root mean square), which misses our bar of 0.6, though an absorption also has the attraction that these leave out. The error in a change was 1.2 eV, against 2.1 for predicting none. HSE06's thermodynamic levels in two silicate glasses failed against redox potentials in melts: under 80% of pairs were in order, and changes were worse than predicting none. A melt compensates each charge and these cells don't, and the errors follow the defect's charge, by about 1 eV for each unit.", "warnings": ["Some of these results are doubtful; see the notes after them."], "definitions": "A level is the Fermi level at which two relaxed charges are equal in energy, whatever barrier lies between them. A vertical level keeps the atoms of its first charge, and has no attraction between electron and hole. Each method's edges are its own highest filled and lowest empty levels of the same cell with nothing added. They can be tail states, and they and the film's own traps can lie on the miscoordinated atoms that a fast quench leaves. U is the level at which a charge gains an electron less that at which it loses one. It is given only at sites where every carrier is on or beside the defect, so its mean needn't be the difference of the mean levels. A carrier counts as spread if under about half of it lies in a sphere of 15 atoms' volume. So small a cell can't hold a shallow, hydrogen-like state. A state with no unpaired electron is spin-restricted. Each method has its own state of each charge, which is the lowest that it found, except that one with a spread carrier has to be 0.7 eV lower to count, and one with a carrier trapped elsewhere 0.5 eV. Charges that weren't tried can be lower, as the film itself can trap further carriers. A bond is any contact within 0.45 Å of the covalent radii's sum that no third atom bridges at over 80°. Formation energies have the Fermi level at the method's own valence edge, and exchange atoms with F₂ molecules. They leave out what the glass itself gained, where undoing the defect shows a gain.", "charges_tried": ["0", "−1"], "sites": 6, "levels": [{"charges": "0/−1", "above_valence_edge_in_hse06_ev": {"mean": 1.36, "standard_deviation": 0.51, "sites": 6}, "below_conduction_edge_in_hse06_ev": {"mean": 4.09, "standard_deviation": 0.38, "sites": 6}, "above_valence_edge_by_site_in_hse06_ev": [1.67, 0.84, 0.8, 1.3, 1.41, 2.14], "above_valence_edge_where_all_carriers_are_on_or_beside_the_defect_in_hse06_ev": {"mean": 1.31, "standard_deviation": 0.42, "sites": 3}, "above_valence_edge_in_r2scan_ev": {"mean": 0.76, "standard_deviation": 0.48, "sites": 6}, "notes_on_hse06": ["At 3 of the 6 sites the spin changes on the atoms beside the F, and hardly on the F itself.", "At 3 of the 6 sites a carrier lies mainly on the film's atoms beyond the defect's first neighbours at charge 0, in a trap that the film has anyway or that the defect made."]}], "vertical_levels": [{"from_charge": "0", "to_charge": "−1", "above_valence_edge_in_hse06_ev": {"mean": 3.0, "standard_deviation": 0.63, "sites": 3}, "below_conduction_edge_in_hse06_ev": {"mean": 2.45, "standard_deviation": 0.36, "sites": 3}, "above_valence_edge_by_site_in_hse06_ev": [3.69, 2.45, null, null, 2.85, null], "notes_on_hse06": ["At 3 of the 6 sites there is no value, as a carrier lay away from the defect, the orbital nearest the gap wasn't the defect's, the changed state wasn't found on it, or a calculation failed. The mean leaves such sites out."]}, {"from_charge": "−1", "to_charge": "0", "above_valence_edge_in_hse06_ev": {"mean": 0.24, "sites": 1}, "below_conduction_edge_in_hse06_ev": {"mean": 5.71, "sites": 1}, "above_valence_edge_by_site_in_hse06_ev": [0.24, null, null, null, null, null], "notes_on_hse06": ["At 5 of the 6 sites there is no value, as a carrier lay away from the defect, the orbital nearest the gap wasn't the defect's, the changed state wasn't found on it, or a calculation failed. The mean leaves such sites out."]}], "states_in_hse06": [{"charge": "0", "sites_by_where_its_carriers_lie": {"on or beside the defect": 3, "some trapped elsewhere in the film": 3}, "sites_where_it_is_the_lowest_of_the_charges_tried_somewhere_in_the_gap": 6, "sites_by_unpaired_electrons": {"1": 6}, "sites_by_element_with_most_spin": {"N": 6}, "the_guests_spin_and_bonds_are_of": "the 3 of these sites with no carrier elsewhere", "spin_on_the_added_F_where_the_state_has_unpaired_electrons": {"mean": 0.03, "standard_deviation": 0.02, "sites": 3}, "bonds_of_the_added_F": {"Si": {"mean_number": 1.0, "mean_length_angstrom": 1.61}}, "formation_energy_in_hse06_ev": {"mean": -1.41, "standard_deviation": 0.75, "sites": 6}, "formation_energy_in_r2scan_ev": {"mean": -1.7, "standard_deviation": 0.74, "sites": 6}}, {"charge": "−1", "sites_where_it_is_the_lowest_of_the_charges_tried_somewhere_in_the_gap": 6, "sites_by_unpaired_electrons": {"0": 6}, "bonds_of_the_added_F": {"Si": {"mean_number": 1.0, "mean_length_angstrom": 1.63}}, "formation_energy_in_hse06_ev": {"mean": -0.04, "standard_deviation": 0.64, "sites": 6}, "formation_energy_in_r2scan_ev": {"mean": -0.94, "standard_deviation": 0.66, "sites": 6}}], "film": {"cells": 6, "atoms_in_a_cell": {"N": 20, "O": 50, "Si": 40}, "atoms_of_all_its_cells_by_number_of_bonds_in_r2scan": {"N": {"2": 3, "3": 117}, "O": {"2": 298, "3": 2}, "Si": {"3": 1, "4": 239}}, "density_in_r2scan_rvv10_g_per_cm3": 2.5, "static_dielectric_constant_in_r2scan": 4.69, "electronic_dielectric_constant_in_r2scan": 2.55, "gap_in_hse06_ev": 5.45, "gap_in_r2scan_ev": 4.48, "cells_found_to_trap_one_hole_stably_with_nothing_added_in_hse06": "6 of 6", "level_of_that_hole_above_valence_edge_in_hse06_ev": {"mean": 0.21, "standard_deviation": 0.18, "sites": 6}, "cells_found_to_trap_one_electron_stably_with_nothing_added_in_hse06": "6 of 6", "level_of_that_electron_above_valence_edge_in_hse06_ev": {"mean": 4.62, "standard_deviation": 0.86, "sites": 6}}, "notes_on_the_results": {"warnings": ["HSE06 often shares a hole between two O in silica, as at five of our six sites of Al there, where spin resonance finds it on one."]}, "run_times": ["a batch of r²SCAN relaxations in our DFT code, 66 runs (110 to 111 atoms): 12 to 1,256 s each on 16 vCPUs (AMD EPYC).", "a batch of r²SCAN single points in our DFT code, 6 runs (110 atoms): 8 to 16 s each on 16 vCPUs (AMD EPYC).", "a batch of HSE06 relaxations in our DFT code, 25 runs (2 to 111 atoms): 12 to 656 s each on 16 vCPUs (AMD EPYC).", "a batch of HSE06 single points in our DFT code, 9 runs (110 to 111 atoms): 26 to 3,143 s each on 16 vCPUs (AMD EPYC)."]}